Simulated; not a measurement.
{"formula": "U3ZrSb5", "space_group": "P6_3/mcm", "property": "magnetic ground state among collinear orders", "method": {"name": "r²SCAN+rVV10", "program": "dft", "known_error": "On compounds of Ce, Yb and the actinides in our tests, it told rightly whether a magnet has a net moment or is an antiferromagnet in 29 of 41, and gave moments to 30 of 43 that have no magnetic order. Its competing phases and elements may have used any of our builds. Put on one zero, their energies agreed within 0.13 meV per atom in nine of ten, but about one magnetic run in fifty ended in another state."}, "notes": ["The moments are spins alone, and a site's is that within a sphere whose radius is about 0.4 of its atom's shortest bond.", "A label such as Sb1 counts that element's sites, in the structure's order.", "The values with spin–orbit coupling rest on a further run, with no atom moved and the spins started along c. All the others leave it out. A small change in an actinide's spin doesn't show that the coupling matters little.", "A partly filled 5f shell has several states in r²SCAN, and a calculation can end in one that is up to 0.1 eV per atom above the lowest, with another gap and another ranking of the magnetic orders. In our tests, r²SCAN's volumes for metals with moments on uranium ran from 4% too small to 7% too large.", "The moments on uranium are the spins alone, without the orbital moment, which opposes the spin and is usually as large or larger. The real moments on uranium, and their order, may be quite different, and in many such metals they vanish.", "DFT can miss strong correlation in the 5f bands of uranium, so the real states at the Fermi level may be quite different.", "r²SCAN+rVV10 can give a metal moments that are too large, or that the real one lacks, and can choose the wrong order."], "caution": "Some of these results are doubtful; see the notes after them.", "structure": {"cell": {"a": 9.331, "c": 6.21}, "sites": [["U", "6g", 0.3868, 0, 0.25], ["Zr", "2b", 0, 0, 0], ["Sb", "4d", "1/3", "2/3", 0], ["Sb", "6g", 0.7309, 0, 0.25]], "relaxed_in": "r²SCAN+rVV10", "starting_structure": "a calculated one from the Materials Project"}, "values": {"magnetic_order": "antiferromagnetic", "kind_of_order_is_decided_in_this_method": false, "net_moment_μB_per_formula_unit": 0.0, "site_moments_μB": {"U": [2.55, -2.55], "Zr": [0.05, -0.05], "Sb1": [0.11, -0.11, 0.03, -0.03], "Sb2": [0.06, -0.06]}, "with_spin_orbit": {"sizes_of_spin_moments_μB": {"U": 2.38}}, "without_it_on_the_same_k_points": {"sizes_of_spin_moments_μB": {"U": 2.55}}, "list_of_orders": [{"order": "the ground state's order (spins opposed in none of the U–U pairs at 3.75 Å, 1/3 at 4.76 Å and 2/3 at 6.26 Å)", "energy_meV_per_magnetic_atom": -0.4}, {"order": "parallel spins", "energy_meV_per_magnetic_atom": 0}, {"order": "spins opposed in none of the U–U pairs at 3.75 Å, 2/3 at 4.76 Å and 2/3 at 6.26 Å", "energy_meV_per_magnetic_atom": 8.1}, {"order": "spins opposed in none of the U–U pairs at 3.75 Å, 2/3 at 4.76 Å and 1/3 at 6.26 Å", "energy_meV_per_magnetic_atom": 12.1}, {"order": "spins opposed in all of the U–U pairs at 3.75 Å, 1/3 at 4.76 Å and 2/3 at 6.26 Å", "energy_meV_per_magnetic_atom": 69}]}, "ground_state": {"method": "r²SCAN+rVV10", "program": "dft", "energy_above_hull_meV_per_atom": 0}, "notes_on_the_results": {"notes": ["By their coarse meshes of k-points, the list's energies can be several meV off.", "The magnetic order is undecided, since the lowest states are too close to rank with confidence. One of them has a net moment of 8.0 μB per formula unit, and the values are for another. Spins are parallel out to 3.76 Å, and opposed in 1/3 of the U–U pairs at 4.76 Å and in 1/3 at 5.01 Å. The spins form (100) layers 1.8 to 3.1 Å apart, three up and three down.", "This is the lowest state found from 14 collinear starts. The list's distances and energies, per U, are from rougher runs with fewer k-points, on the structure relaxed from parallel spins. With the two compared states relaxed and with the full k-points, this state lies 1.1 meV per U below parallel spins. The list leaves out further states, from +27 up.", "In its magnetic order, a distortion shifts atoms by up to 0.01 Å, which is averaged out in the structure that is given."]}}